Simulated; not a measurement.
{"material": "TaSi₂ on InGaAs₂(110)", "family": "semiconductors under one contact", "design": {"semiconductor": "InGaAs2", "face": "(110)", "contact": "TaSi2"}, "name": "TaSi₂ on InGaAs₂(110)", "semiconductor": "InGaAs2", "semiconductor_face": "(110)", "contact": "TaSi2", "contact_structure": "CrSi₂ type", "contact_space_group": "P6_222", "spin": "none, so any magnetic order is left out", "terminating_element": null, "segregated_element": null, "method": "Periodic cells of alternating semiconductor and contact, each with two interfaces and its own orientation of the contact, which takes the strain. The learned potential PET-MAD chose each cell's endings and arrangement. Our DFT code then relaxed all but the semiconductor's middle in r²SCAN (PAW, 480 eV). A barrier joins r²SCAN's Fermi level to the bulk's HSE06 band edges through the electrostatic potential in that middle, with spin–orbit coupling in the valence edge. It and the interface energy are means of the cell's two interfaces. The interface energy is against the bulk semiconductor and the strained contact, whose strain energy is the learned potential's, at the chemical potentials given, which are in the middle of any range that is left free, and against the pure element for any added atoms. That with no reservoir has each cell at the potentials that favour it least, of those that the two crystals allow with the difference between the two mixed elements held as given. A relaxation has settled once its forces are under 0.12 eV/Å and the next step promises under 0.03 eV, or once they are under 0.35 eV/Å and two steps have gained under 0.03 eV.", "check_against_measurements": {"summary": "The calculated electron barriers were compared with 84 published values, for cleanly laid metals and a few silicides on 16 semiconductors, and their difference between two semiconductors under one contact was 0.42 eV off (root mean square), or 0.38 eV without two partly finished cases. Diamond, SiC, GaN and ZnO were then set aside, as their barriers had been 0.6 to 1.2 eV off in separate checks of changing the contact, and on the other eleven it was 0.30 eV off, against 0.58 eV for predicting none, with barriers that were 0.16 eV too low on average, and nearly 0.4 eV on ZnS, ZnTe and CdTe. The difference between two contacts on one III–V crystal was worse than predicting none, and so was that between two nitrides or other such compounds on Si or Ge. On Ge, counting a later comparison, six of the seven contacts that were calculated under 0.35 eV measure 0.49 to 0.60. The ordered alloys, InAs, GaSb, AlSb, AlP, BP, BAs, BeTe, CdSe, the polar faces of CdS, compound contacts on any of these but Si and Ge, hole barriers, interface energies and the effect of changing the face are unchecked.", "properties": {"electron barrier": {"bar": "missed, with an error in a change of 0.42 eV, against a bar of 0.40 and 1.50 for predicting no change, once two partly finished cases are counted", "least_change_taken_as_resolved": "0.45 eV"}}, "failed": {"a barrier's change between two contacts on one III–V crystal": "an error in a change of 0.22 eV, against a bar of 0.40 and 0.17 for predicting no change", "a barrier's change between two nitrides or other such compounds on Si or Ge": "an error in a change of 0.36 eV, against a bar of 0.40 and 0.26 for predicting no change"}}, "notes": ["arsenic's chemical potential is against its layers as r²SCAN relaxed them, which lie much further apart than in grey arsenic", "every interface is clean and at 0 K; the search lets the outer 3 to 4 Å of each crystal mix, which for a reactive metal can take up most or all of the contact, as that may be only 11 Å thick", "the search is short and can miss the lowest arrangement, and the barriers have no image lowering or band bending", "the k-mesh is shifted to leave out the zone's centre, so states at a band's very edge aren't sampled; a negative barrier means that the Fermi level lies in the band, and its size is rough", "VASP supplied the band edges' small steps from the k-mesh to the true extrema, and the spin–orbit shift", "the two mixed elements' chemical potentials differ as the energies of formation of InAs and GaAs do, or as nearly as the contact allows", "InGaAs₂ is an ordered crystal, which stands for the alloy with equal parts"], "caution": "Some of these results are doubtful; see the notes after them.", "electron_barrier_eV": -0.14, "hole_barrier_eV": 0.66, "hse06_band_gap_eV": 0.52, "interface_energy_J_per_m2": 1.65, "interface_energy_with_no_reservoir_J_per_m2": 1.78, "values_are": "means over the cells", "cells_without_a_result": 0, "barrier_standard_error_eV": 0.1, "barrier_standard_error_is": "from the 0.14 eV by which such a contact's cells usually scatter", "chemical_potentials_against_the_elements_eV": {"In": -0.36, "Ga": -0.49, "As": -0.36, "Ta": -0.69, "Si": -0.35}, "cells": [{"contact_face": "(10-10)", "contact_strains_percent": [3.8, 0.9], "area_angstrom2": 98.4, "formula": "As54Ga28In24Si59Ta33", "electron_barrier_eV": -0.08, "hole_barrier_eV": 0.6, "interface_energy_J_per_m2": 1.41, "k_mesh": [4, 2, 1], "largest_force_eV_per_angstrom": 0.062, "relaxation_settled": true, "thickest_mixed_layer_angstrom": 0.0, "contact_atoms": 92, "contact_atoms_over_3.6_angstrom_from_the_semiconductors": 57, "structure_from_the_learned_potential": {"lattice_angstrom": [[8.308, 0.0, 0.0], [0.0, 11.84, 0.0], [-0.595, 5.358, 41.378]], "species": ["Ta", "Ta", "Ta", "Si", "Si", "Si", "Si", "Si", "Si", "Si", "Si", "Si", "Ta", "Ta", "Ta", "Ta", "Ta", "Ta", "Si", "Si", "Si", "As", "As", "As", "Ga", "Ga", "As", "Ga", "As", "Ga", "As", "As", "As", "In", "In", "In", "As", "In", "Ga", "Ga", "Ga", "As", "Ga", "As", "As", "As", "As", "In", "As", "In", "As", "In", "As", "In", "Ga", "As", "Ga", "As", "Ga", "As", "Ga", "As", "As", "In", "As", "In", "As", "In", "As", "In", "Ga", "As", "Ga", "As", "Ga", "As", "Ga", "As", "As", "In", "As", "In", "As", "In", "As", "In", "Ga", "As", "Ga", "As", "Ga", "As", "Ga", "As", "As", "As", "As", "As", "In", "In", "In", "In", "Ga", "Ga", "Ga", "As", "Ga", "As", "As", "As", "As", "In", "In", "As", "In", "As", "In", "As", "Ga", "As", "Ga", "Ga", "As", "As", "As", "As", "Ga", "Si", "Si", "Ta", "Ta", "Ta", "Ta", "Ta", "Ta", "Si", "Si", "Si", "Si", "Si", "Si", "Si", "Si", "Si", "Ta", "Ta", "Ta", "Si", "Si", "Si", "Si", "Si", "Si", "Si", "Si", "Si", "Ta", "Ta", "Ta", "Ta", "Ta", "Ta", "Si", "Si", "Si", "Si", "Si", "Si", "Si", "Si", "Si", "Ta", "Ta", "Ta", "Si", "Si", "Si", "Si", "Si", "Si", "Si", "Si", "Si", "Ta", "Ta", "Ta", "Ta", "Ta", "Ta", "Si", "Si", "Si", "Si", "Si", "Si", "Si", "Si", "Si"], "cartesian_positions_angstrom": [[3.866, 2.886, -15.684], [1.101, 6.848, -15.694], [6.664, 10.779, -15.627], [2.213, 9.194, -15.061], [5.514, 8.399, -15.059], [8.286, 4.511, -14.947], [5.019, 5.228, -14.957], [2.787, 0.518, -14.889], [7.783, 1.279, -14.8], [2.515, 4.93, -14.58], [8.035, 8.802, -14.425], [5.237, 0.858, -14.322], [4.129, 10.271, -13.628], [1.463, 2.668, -13.611], [3.611, 7.212, -13.635], [6.838, 6.53, -13.618], [0.932, 11.056, -13.583], [6.383, 3.2, -13.542], [3.922, 2.983, -13.064], [6.708, 10.46, -12.973], [0.995, 7.028, -12.992], [2.119, 9.071, -12.096], [2.452, 5.042, -12.127], [5.673, 8.312, -12.03], [8.107, 4.688, -11.9], [5.104, 5.146, -11.812], [1.889, 1.112, -11.546], [4.238, 11.847, -11.435], [6.212, 1.617, -11.365], [7.991, 11.813, -11.149], [4.284, 4.527, -9.406], [0.06, 4.519, -9.375], [4.109, 10.643, -9.252], [2.052, 9.068, -9.382], [2.12, 2.895, -9.414], [6.016, 8.89, -9.368], [8.139, 10.416, -9.186], [6.32, 2.949, -9.138], [0.041, 5.937, -7.312], [4.169, 5.896, -7.311], [8.297, 11.84, -7.202], [2.11, 7.317, -7.386], [4.127, 11.877, -7.18], [6.228, 7.26, -7.335], [2.063, 1.376, -7.274], [6.23, 1.312, -7.172], [0.0, 10.478, -5.193], [6.231, 8.88, -5.193], [0.0, 4.557, -5.193], [6.231, 2.96, -5.193], [4.154, 10.478, -5.193], [2.077, 8.88, -5.193], [4.154, 4.557, -5.193], [2.077, 2.96, -5.193], [0.0, 0.0, -3.116], [6.231, 7.283, -3.116], [0.0, 5.92, -3.116], [6.231, 1.363, -3.116], [4.154, 0.0, -3.116], [2.077, 7.283, -3.116], [4.154, 5.92, -3.116], [2.077, 1.363, -3.116], [0.0, 10.478, -1.038], [6.231, 8.88, -1.038], [0.0, 4.557, -1.038], [6.231, 2.96, -1.038], [4.154, 10.478, -1.038], [2.077, 8.88, -1.038], [4.154, 4.557, -1.038], [2.077, 2.96, -1.038], [0.0, 0.0, 1.038], [6.231, 7.283, 1.038], [0.0, 5.92, 1.038], [6.231, 1.363, 1.038], [4.154, 0.0, 1.038], [2.077, 7.283, 1.038], [4.154, 5.92, 1.038], [2.077, 1.363, 1.038], [0.0, 10.478, 3.116], [6.231, 8.88, 3.116], [0.0, 4.557, 3.116], [6.231, 2.96, 3.116], [4.154, 10.478, 3.116], [2.077, 8.88, 3.116], [4.154, 4.557, 3.116], [2.077, 2.96, 3.116], [0.0, 0.0, 5.193], [6.231, 7.283, 5.193], [0.0, 5.92, 5.193], [6.231, 1.363, 5.193], [4.154, 0.0, 5.193], [2.077, 7.283, 5.193], [4.154, 5.92, 5.193], [2.077, 1.363, 5.193], [4.179, 10.434, 7.217], [0.004, 10.433, 7.23], [8.274, 4.544, 7.265], [4.158, 4.595, 7.313], [2.076, 3.0, 7.241], [2.093, 8.858, 7.288], [6.194, 2.941, 7.29], [6.249, 8.83, 7.307], [4.062, 11.803, 9.25], [8.262, 11.725, 9.318], [0.027, 5.932, 9.312], [2.018, 1.3, 9.234], [4.237, 5.964, 9.418], [6.19, 1.27, 9.345], [2.089, 7.245, 9.392], [6.293, 7.338, 9.49], [3.886, 10.304, 11.177], [2.288, 2.961, 11.18], [6.453, 2.986, 11.287], [0.213, 4.555, 11.361], [1.636, 8.876, 11.385], [4.336, 4.536, 11.453], [6.204, 9.125, 11.482], [8.221, 10.798, 11.557], [3.591, 11.281, 13.348], [3.034, 1.844, 13.517], [0.287, 4.902, 13.863], [3.731, 4.629, 13.944], [7.498, 2.513, 13.937], [0.856, 8.031, 13.981], [5.806, 8.328, 14.044], [6.088, 11.741, 14.15], [0.615, 12.074, 14.755], [6.068, 4.461, 14.894], [3.279, 8.179, 14.899], [4.988, 2.048, 15.483], [7.622, 9.821, 15.518], [1.618, 2.663, 15.54], [7.226, 6.682, 15.563], [2.091, 5.992, 15.573], [4.442, 10.351, 15.652], [1.867, 10.186, 16.294], [4.668, 6.255, 16.306], [7.461, 2.34, 16.475], [3.091, 0.606, 16.805], [3.464, 4.028, 16.884], [6.263, 11.899, 16.903], [0.315, 4.6, 16.917], [0.71, 7.966, 16.985], [5.879, 8.497, 16.996], [6.05, 4.286, 17.596], [0.526, 0.366, 17.593], [3.287, 8.242, 17.614], [4.923, 1.931, 18.189], [7.698, 9.852, 18.242], [2.171, 5.89, 18.242], [1.653, 2.71, 18.226], [4.387, 10.605, 18.269], [7.169, 6.634, 18.262], [4.673, 6.265, 18.875], [7.439, 2.318, 18.944], [1.892, 10.222, 18.872], [3.53, 3.97, 19.612], [6.285, 11.866, 19.63], [0.747, 7.922, 19.646], [0.281, 4.623, 19.632], [3.046, 0.687, 19.59], [5.812, 8.56, 19.648], [6.054, 4.297, 20.375], [0.513, 0.348, 20.349], [3.281, 8.239, 20.372], [2.096, 5.989, 21.012], [4.86, 2.043, 20.992], [7.627, 9.937, 21.013], [1.711, 2.603, 20.995], [4.472, 10.489, 21.018], [7.246, 6.544, 21.026], [4.669, 6.268, 21.675], [7.44, 2.327, 21.663], [1.893, 10.215, 21.647], [3.551, 3.919, 22.306], [6.311, 11.813, 22.306], [0.773, 7.857, 22.327], [0.259, 4.684, 22.321], [3.021, 0.733, 22.285], [5.789, 8.615, 22.331], [3.289, 8.241, 22.957], [6.058, 4.297, 22.967], [0.512, 0.35, 22.938], [2.148, 5.951, 23.718], [4.902, 1.995, 23.673], [7.657, 9.891, 23.708], [7.208, 6.586, 23.74], [1.656, 2.651, 23.672], [4.434, 10.535, 23.703], [4.683, 6.258, 24.487], [7.429, 2.336, 24.434], [1.884, 10.208, 24.335], [0.693, 7.956, 25.106], [3.489, 4.012, 25.076], [6.248, 11.913, 25.068], [0.326, 4.597, 25.105], [3.08, 0.624, 25.046], [5.874, 8.497, 25.133]]}, "structure_relaxed_in_r2scan": {"lattice_angstrom": [[8.308, 0.0, 0.0], [0.0, 11.84, 0.0], [-0.592, 5.346, 41.415]], "species": ["Ta", "Ta", "Ta", "Si", "Si", "Si", "Si", "Si", "Si", "Si", "Si", "Si", "Ta", "Ta", "Ta", "Ta", "Ta", "Ta", "Si", "Si", "Si", "As", "As", "As", "Ga", "Ga", "As", "Ga", "As", "Ga", "As", "As", "As", "In", "In", "In", "As", "In", "Ga", "Ga", "Ga", "As", "Ga", "As", "As", "As", "As", "In", "As", "In", "As", "In", "As", "In", "Ga", "As", "Ga", "As", "Ga", "As", "Ga", "As", "As", "In", "As", "In", "As", "In", "As", "In", "Ga", "As", "Ga", "As", "Ga", "As", "Ga", "As", "As", "In", "As", "In", "As", "In", "As", "In", "Ga", "As", "Ga", "As", "Ga", "As", "Ga", "As", "As", "As", "As", "As", "In", "In", "In", "In", "Ga", "Ga", "Ga", "As", "Ga", "As", "As", "As", "As", "In", "In", "As", "In", "As", "In", "As", "Ga", "As", "Ga", "Ga", "As", "As", "As", "As", "Ga", "Si", "Si", "Ta", "Ta", "Ta", "Ta", "Ta", "Ta", "Si", "Si", "Si", "Si", "Si", "Si", "Si", "Si", "Si", "Ta", "Ta", "Ta", "Si", "Si", "Si", "Si", "Si", "Si", "Si", "Si", "Si", "Ta", "Ta", "Ta", "Ta", "Ta", "Ta", "Si", "Si", "Si", "Si", "Si", "Si", "Si", "Si", "Si", "Ta", "Ta", "Ta", "Si", "Si", "Si", "Si", "Si", "Si", "Si", "Si", "Si", "Ta", "Ta", "Ta", "Ta", "Ta", "Ta", "Si", "Si", "Si", "Si", "Si", "Si", "Si", "Si", "Si"], "cartesian_positions_angstrom": [[3.874, 2.899, -15.677], [1.124, 6.847, -15.702], [6.671, 10.796, -15.648], [2.225, 9.188, -15.033], [5.538, 8.422, -15.039], [8.275, 4.516, -14.959], [5.013, 5.227, -14.971], [2.806, 0.519, -14.891], [7.786, 1.286, -14.8], [2.519, 4.926, -14.566], [8.049, 8.799, -14.433], [5.25, 0.866, -14.344], [4.132, 10.265, -13.623], [1.446, 2.666, -13.603], [3.675, 7.226, -13.626], [6.818, 6.509, -13.628], [0.955, 11.078, -13.58], [6.397, 3.228, -13.563], [3.932, 2.942, -13.046], [6.735, 10.445, -12.993], [1.008, 7.018, -13.016], [2.1, 9.061, -12.104], [2.458, 5.076, -12.119], [5.706, 8.35, -12.051], [8.137, 4.624, -11.9], [5.068, 5.178, -11.855], [1.839, 1.098, -11.53], [4.219, 11.814, -11.414], [6.149, 1.638, -11.345], [7.933, 11.791, -11.15], [4.287, 4.53, -9.411], [0.091, 4.534, -9.383], [4.098, 10.619, -9.231], [2.033, 9.041, -9.409], [2.144, 2.899, -9.407], [6.021, 8.88, -9.401], [8.133, 10.414, -9.165], [6.345, 2.971, -9.128], [0.037, 5.94, -7.311], [4.161, 5.892, -7.318], [8.295, 11.845, -7.205], [2.104, 7.32, -7.379], [4.128, 11.877, -7.183], [6.224, 7.26, -7.34], [2.061, 1.37, -7.273], [6.228, 1.316, -7.169], [0.0, 10.478, -5.193], [6.231, 8.88, -5.193], [0.0, 4.557, -5.193], [6.231, 2.96, -5.193], [4.154, 10.478, -5.193], [2.077, 8.88, -5.193], [4.154, 4.557, -5.193], [2.077, 2.96, -5.193], [0.0, 0.0, -3.116], [6.231, 7.283, -3.116], [0.0, 5.92, -3.116], [6.231, 1.363, -3.116], [4.154, 0.0, -3.116], [2.077, 7.283, -3.116], [4.154, 5.92, -3.116], [2.077, 1.363, -3.116], [0.0, 10.478, -1.038], [6.231, 8.88, -1.038], [0.0, 4.557, -1.038], [6.231, 2.96, -1.038], [4.154, 10.478, -1.038], [2.077, 8.88, -1.038], [4.154, 4.557, -1.038], [2.077, 2.96, -1.038], [0.0, 0.0, 1.038], [6.231, 7.283, 1.038], [0.0, 5.92, 1.038], [6.231, 1.363, 1.038], [4.154, 0.0, 1.038], [2.077, 7.283, 1.038], [4.154, 5.92, 1.038], [2.077, 1.363, 1.038], [0.0, 10.478, 3.116], [6.231, 8.88, 3.116], [0.0, 4.557, 3.116], [6.231, 2.96, 3.116], [4.154, 10.478, 3.116], [2.077, 8.88, 3.116], [4.154, 4.557, 3.116], [2.077, 2.96, 3.116], [0.0, 0.0, 5.193], [6.231, 7.283, 5.193], [0.0, 5.92, 5.193], [6.231, 1.363, 5.193], [4.154, 0.0, 5.193], [2.077, 7.283, 5.193], [4.154, 5.92, 5.193], [2.077, 1.363, 5.193], [4.177, 10.438, 7.212], [0.0, 10.436, 7.219], [8.268, 4.554, 7.264], [4.152, 4.601, 7.304], [2.068, 3.004, 7.247], [2.091, 8.864, 7.292], [6.19, 2.946, 7.298], [6.248, 8.832, 7.313], [4.06, 11.818, 9.241], [8.259, 11.733, 9.304], [0.022, 5.939, 9.317], [2.007, 1.308, 9.234], [4.21, 5.977, 9.4], [6.188, 1.28, 9.347], [2.075, 7.268, 9.4], [6.28, 7.337, 9.491], [3.882, 10.311, 11.153], [2.262, 2.946, 11.21], [6.443, 2.97, 11.318], [0.202, 4.56, 11.375], [1.634, 8.875, 11.425], [4.322, 4.539, 11.425], [6.181, 9.109, 11.497], [8.202, 10.791, 11.53], [3.557, 11.261, 13.34], [3.03, 1.823, 13.52], [0.274, 4.836, 13.873], [3.737, 4.777, 13.876], [7.456, 2.482, 13.936], [0.865, 8.074, 13.978], [5.789, 8.28, 14.032], [6.085, 11.751, 14.069], [0.657, 12.006, 14.628], [6.032, 4.47, 14.88], [3.244, 8.214, 14.878], [4.949, 2.052, 15.506], [7.606, 9.812, 15.523], [1.624, 2.695, 15.515], [7.268, 6.672, 15.566], [2.06, 5.979, 15.581], [4.473, 10.353, 15.628], [1.865, 10.212, 16.282], [4.663, 6.246, 16.312], [7.464, 2.314, 16.447], [3.083, 0.612, 16.779], [3.476, 4.02, 16.854], [6.288, 11.91, 16.836], [0.307, 4.606, 16.912], [0.73, 7.995, 16.941], [5.871, 8.488, 16.96], [6.043, 4.266, 17.579], [0.532, 0.367, 17.597], [3.29, 8.237, 17.6], [4.917, 1.922, 18.17], [7.682, 9.847, 18.213], [2.161, 5.891, 18.226], [1.659, 2.71, 18.193], [4.408, 10.596, 18.248], [7.188, 6.62, 18.227], [4.676, 6.262, 18.888], [7.441, 2.32, 18.937], [1.899, 10.21, 18.876], [3.531, 3.967, 19.611], [6.304, 11.85, 19.614], [0.752, 7.91, 19.638], [0.29, 4.623, 19.628], [3.048, 0.681, 19.581], [5.821, 8.554, 19.634], [6.06, 4.291, 20.371], [0.527, 0.344, 20.347], [3.288, 8.236, 20.374], [2.105, 5.982, 21.029], [4.873, 2.029, 20.993], [7.64, 9.93, 21.018], [1.714, 2.605, 21.002], [4.482, 10.496, 21.022], [7.248, 6.549, 21.038], [4.676, 6.261, 21.691], [7.45, 2.322, 21.671], [1.904, 10.209, 21.663], [3.558, 3.919, 22.325], [6.317, 11.812, 22.31], [0.773, 7.864, 22.341], [0.269, 4.666, 22.335], [3.032, 0.723, 22.298], [5.791, 8.606, 22.342], [3.288, 8.242, 22.991], [6.062, 4.286, 22.983], [0.52, 0.343, 22.965], [2.142, 5.938, 23.745], [4.916, 1.986, 23.701], [7.662, 9.88, 23.729], [7.218, 6.574, 23.766], [1.674, 2.65, 23.708], [4.458, 10.537, 23.714], [4.685, 6.243, 24.484], [7.444, 2.328, 24.441], [1.9, 10.208, 24.357], [0.697, 7.93, 25.168], [3.5, 3.997, 25.129], [6.261, 11.876, 25.121], [0.326, 4.593, 25.153], [3.11, 0.64, 25.113], [5.888, 8.496, 25.165]]}}, {"contact_face": "(0001)", "contact_strains_percent": [0.4, -0.9], "area_angstrom2": 98.4, "formula": "As52Ga24In28Si70Ta35", "electron_barrier_eV": -0.19, "hole_barrier_eV": 0.71, "interface_energy_J_per_m2": 1.89, "k_mesh": [4, 2, 1], "largest_force_eV_per_angstrom": 0.094, "relaxation_settled": true, "thickest_mixed_layer_angstrom": 0.0, "contact_atoms": 105, "contact_atoms_over_3.6_angstrom_from_the_semiconductors": 75, "structure_from_the_learned_potential": {"lattice_angstrom": [[-8.308, 0.0, 0.0], [-4.154, -11.84, 0.0], [-0.067, -3.614, 43.0]], "species": ["Ta", "Si", "Si", "Ta", "Ta", "Si", "Si", "Ta", "Si", "Si", "Si", "Si", "Ta", "Si", "Si", "Si", "Si", "Si", "Si", "Ta", "Ta", "Ta", "Si", "Si", "Ta", "Si", "Si", "Si", "Si", "Ta", "As", "As", "In", "In", "As", "In", "In", "As", "Ga", "As", "Ga", "As", "Ga", "Ga", "As", "As", "As", "As", "As", "As", "In", "In", "In", "In", "Ga", "Ga", "Ga", "Ga", "As", "As", "As", "As", "As", "In", "As", "In", "As", "In", "As", "In", "Ga", "As", "Ga", "As", "Ga", "As", "Ga", "As", "As", "In", "As", "In", "As", "In", "As", "In", "Ga", "As", "Ga", "As", "Ga", "As", "Ga", "As", "As", "In", "As", "In", "As", "In", "As", "In", "Ga", "As", "Ga", "As", "Ga", "As", "Ga", "As", "As", "As", "As", "As", "In", "In", "In", "In", "Ga", "Ga", "Ga", "As", "As", "Ga", "As", "As", "As", "As", "As", "In", "In", "In", "In", "As", "Ta", "Ta", "Si", "Si", "Ta", "Si", "Si", "Si", "Si", "Ta", "Ta", "Si", "Si", "Si", "Si", "Si", "Si", "Si", "Si", "Si", "Si", "Si", "Si", "Ta", "Ta", "Si", "Ta", "Ta", "Si", "Ta", "Si", "Si", "Si", "Si", "Si", "Si", "Si", "Si", "Si", "Si", "Ta", "Ta", "Ta", "Ta", "Ta", "Ta", "Ta", "Ta", "Ta", "Ta", "Si", "Si", "Si", "Si", "Si", "Si", "Si", "Si", "Si", "Si", "Si", "Si", "Si", "Si", "Si", "Ta", "Ta", "Ta", "Ta", "Ta", "Si", "Si", "Si", "Si", "Si"], "cartesian_positions_angstrom": [[-8.308, -8.892, -18.205], [-9.711, -6.581, -18.187], [-6.907, -6.461, -18.186], [-4.157, -11.259, -18.169], [-8.312, -4.15, -18.169], [-1.38, -1.844, -18.163], [-6.928, -1.728, -18.16], [-4.156, -1.78, -18.167], [-9.737, -11.302, -18.124], [-11.089, -8.83, -18.125], [-5.528, -8.952, -18.129], [-6.876, -11.191, -18.123], [-4.157, -6.514, -18.107], [-5.578, -4.203, -18.105], [-2.725, -4.09, -18.099], [-5.617, -1.746, -16.069], [-2.691, -1.73, -16.066], [-9.716, -8.923, -16.047], [-6.894, -8.906, -16.046], [-8.308, -6.555, -16.017], [-8.308, -11.27, -15.968], [-4.154, -4.171, -15.965], [-5.693, -6.506, -15.947], [-2.616, -6.518, -15.947], [-8.309, -1.763, -15.92], [-11.042, -11.246, -15.927], [-5.571, -11.259, -15.92], [-6.929, -4.246, -15.912], [-9.689, -4.273, -15.907], [-4.156, -8.852, -15.86], [-4.152, -6.451, -14.068], [-4.143, -0.823, -13.619], [-2.296, -2.908, -13.562], [-5.977, -2.918, -13.56], [-8.31, -7.456, -13.498], [-10.61, -9.067, -13.499], [-6.004, -9.048, -13.491], [-8.29, -1.518, -13.329], [-8.309, -5.981, -11.538], [-2.065, -4.551, -11.503], [-4.153, -5.837, -11.435], [-6.238, -4.554, -11.502], [-4.147, 0.09, -11.341], [-8.304, -0.093, -11.312], [-10.442, -10.52, -11.335], [-6.161, -10.516, -11.334], [-4.15, -7.257, -9.399], [-8.304, -7.241, -9.374], [-4.151, -1.377, -9.354], [-8.305, -1.434, -9.27], [-2.087, -2.992, -9.362], [-6.216, -2.992, -9.363], [-6.231, -8.836, -9.318], [-10.377, -8.836, -9.322], [-4.152, -5.917, -7.267], [-4.153, -0.005, -7.262], [-8.306, -5.917, -7.263], [-8.307, 0.005, -7.245], [-2.08, -4.564, -7.276], [-6.223, -4.564, -7.277], [-6.231, -10.473, -7.278], [-10.381, -10.472, -7.28], [-8.308, -7.283, -5.193], [-10.385, -8.88, -5.193], [-4.154, -7.283, -5.193], [-6.231, -8.88, -5.193], [-4.154, -1.363, -5.193], [-6.231, -2.96, -5.193], [-8.308, -1.363, -5.193], [-2.077, -2.96, -5.193], [-8.308, -5.92, -3.116], [-10.385, -10.478, -3.116], [-4.154, -5.92, -3.116], [-6.231, -10.478, -3.116], [-4.154, 0.0, -3.116], [-6.231, -4.557, -3.116], [-8.308, 0.0, -3.116], [-2.077, -4.557, -3.116], [-8.308, -7.283, -1.038], [-10.385, -8.88, -1.038], [-4.154, -7.283, -1.038], [-6.231, -8.88, -1.038], [-4.154, -1.363, -1.038], [-6.231, -2.96, -1.038], [-8.308, -1.363, -1.038], [-2.077, -2.96, -1.038], [-8.308, -5.92, 1.038], [-10.385, -10.478, 1.038], [-4.154, -5.92, 1.038], [-6.231, -10.478, 1.038], [-4.154, 0.0, 1.038], [-6.231, -4.557, 1.038], [-8.308, 0.0, 1.038], [-2.077, -4.557, 1.038], [-8.308, -7.283, 3.116], [-10.385, -8.88, 3.116], [-4.154, -7.283, 3.116], [-6.231, -8.88, 3.116], [-4.154, -1.363, 3.116], [-6.231, -2.96, 3.116], [-8.308, -1.363, 3.116], [-2.077, -2.96, 3.116], [-8.308, -5.92, 5.193], [-10.385, -10.478, 5.193], [-4.154, -5.92, 5.193], [-6.231, -10.478, 5.193], [-4.154, 0.0, 5.193], [-6.231, -4.557, 5.193], [-8.308, 0.0, 5.193], [-2.077, -4.557, 5.193], [-4.155, -1.365, 7.276], [-4.159, -7.356, 7.218], [-8.304, -7.294, 7.277], [-8.308, -1.333, 7.295], [-2.066, -2.938, 7.248], [-6.243, -2.938, 7.244], [-10.374, -8.91, 7.291], [-6.247, -8.918, 7.293], [-4.158, 0.135, 9.208], [-8.284, -5.82, 9.261], [-4.163, -6.044, 9.285], [-2.144, -4.618, 9.264], [-6.145, -4.578, 9.286], [-8.32, -0.087, 9.462], [-10.401, -10.483, 9.442], [-6.226, -10.483, 9.455], [-4.136, -7.526, 11.277], [-8.325, -1.538, 11.423], [-8.287, -6.757, 11.491], [-6.04, -3.124, 11.467], [-10.101, -8.856, 11.511], [-2.261, -3.28, 11.49], [-6.497, -8.838, 11.526], [-4.184, -0.5, 12.196], [-4.221, -7.74, 13.874], [-4.194, -3.024, 13.835], [-5.521, -10.194, 13.861], [-2.855, -5.405, 13.874], [-8.384, -5.426, 13.905], [-5.55, -5.384, 13.889], [-11.19, -10.158, 13.896], [-5.789, -0.525, 13.936], [-2.633, -0.767, 13.94], [-8.412, -10.082, 13.944], [-8.374, -0.685, 13.961], [-7.068, -3.099, 13.994], [-1.374, -3.038, 14.01], [-9.738, -7.704, 14.034], [-7.074, -7.776, 14.059], [-4.97, -4.197, 16.058], [-4.987, -8.942, 16.075], [-3.469, -6.575, 16.082], [-3.487, -1.866, 16.072], [-9.124, -11.298, 16.083], [-11.782, -11.315, 16.12], [-9.136, -6.546, 16.133], [-7.615, -4.25, 16.133], [-6.305, -11.306, 16.126], [-6.297, -1.848, 16.129], [-7.622, -8.97, 16.144], [-2.151, -4.217, 16.149], [-10.473, -8.956, 16.152], [-0.826, -1.832, 16.145], [-6.285, -6.569, 16.158], [-5.641, -3.088, 18.29], [-1.49, -0.708, 18.302], [-9.788, -10.193, 18.302], [-5.632, -7.828, 18.299], [-9.798, -5.449, 18.318], [-6.964, -0.605, 18.299], [-6.952, -10.079, 18.313], [-11.122, -7.699, 18.302], [-6.953, -5.339, 18.322], [-2.815, -2.96, 18.298], [-8.381, -3.031, 18.302], [-4.226, -0.66, 18.275], [-4.226, -10.131, 18.297], [-8.38, -7.763, 18.304], [-4.225, -5.392, 18.287], [-4.227, -3.027, 20.473], [-8.379, -0.659, 20.476], [-8.377, -10.132, 20.479], [-4.225, -7.763, 20.483], [-8.377, -5.398, 20.482], [-5.644, -0.615, 20.476], [-5.637, -10.077, 20.49], [-9.801, -7.718, 20.481], [-5.635, -5.347, 20.488], [-1.492, -2.979, 20.481], [-6.954, -3.075, 20.481], [-2.81, -0.709, 20.481], [-11.112, -10.183, 20.483], [-6.951, -7.812, 20.48], [-2.811, -5.445, 20.489], [-0.828, -1.844, 22.66], [-9.143, -11.312, 22.648], [-4.974, -8.944, 22.693], [-9.141, -6.587, 22.653], [-4.98, -4.201, 22.669], [-6.306, -1.841, 22.683], [-6.295, -11.324, 22.668], [-10.461, -8.943, 22.675], [-6.296, -6.587, 22.679], [-2.143, -4.214, 22.675], [-3.457, -1.859, 22.658], [-11.782, -11.307, 22.68], [-7.618, -8.95, 22.662], [-3.465, -6.591, 22.68], [-7.613, -4.212, 22.661]]}, "structure_relaxed_in_r2scan": {"lattice_angstrom": [[-8.308, 0.0, 0.0], [-4.154, -11.84, 0.0], [-0.075, -3.643, 43.028]], "species": ["Ta", "Si", "Si", "Ta", "Ta", "Si", "Si", "Ta", "Si", "Si", "Si", "Si", "Ta", "Si", "Si", "Si", "Si", "Si", "Si", "Ta", "Ta", "Ta", "Si", "Si", "Ta", "Si", "Si", "Si", "Si", "Ta", "As", "As", "In", "In", "As", "In", "In", "As", "Ga", "As", "Ga", "As", "Ga", "Ga", "As", "As", "As", "As", "As", "As", "In", "In", "In", "In", "Ga", "Ga", "Ga", "Ga", "As", "As", "As", "As", "As", "In", "As", "In", "As", "In", "As", "In", "Ga", "As", "Ga", "As", "Ga", "As", "Ga", "As", "As", "In", "As", "In", "As", "In", "As", "In", "Ga", "As", "Ga", "As", "Ga", "As", "Ga", "As", "As", "In", "As", "In", "As", "In", "As", "In", "Ga", "As", "Ga", "As", "Ga", "As", "Ga", "As", "As", "As", "As", "As", "In", "In", "In", "In", "Ga", "Ga", "Ga", "As", "As", "Ga", "As", "As", "As", "As", "As", "In", "In", "In", "In", "As", "Ta", "Ta", "Si", "Si", "Ta", "Si", "Si", "Si", "Si", "Ta", "Ta", "Si", "Si", "Si", "Si", "Si", "Si", "Si", "Si", "Si", "Si", "Si", "Si", "Ta", "Ta", "Si", "Ta", "Ta", "Si", "Ta", "Si", "Si", "Si", "Si", "Si", "Si", "Si", "Si", "Si", "Si", "Ta", "Ta", "Ta", "Ta", "Ta", "Ta", "Ta", "Ta", "Ta", "Ta", "Si", "Si", "Si", "Si", "Si", "Si", "Si", "Si", "Si", "Si", "Si", "Si", "Si", "Si", "Si", "Ta", "Ta", "Ta", "Ta", "Ta", "Si", "Si", "Si", "Si", "Si"], "cartesian_positions_angstrom": [[-8.294, -8.821, -18.218], [-9.684, -6.535, -18.186], [-6.891, -6.411, -18.189], [-4.151, -11.232, -18.187], [-8.302, -4.117, -18.193], [-1.368, -1.798, -18.145], [-6.931, -1.696, -18.148], [-4.137, -1.736, -18.145], [-9.724, -11.267, -18.122], [-11.072, -8.798, -18.095], [-5.536, -8.911, -18.107], [-6.861, -11.131, -18.128], [-4.14, -6.468, -18.096], [-5.56, -4.151, -18.104], [-2.716, -4.03, -18.089], [-5.618, -1.673, -16.046], [-2.66, -1.573, -16.035], [-9.676, -8.904, -16.005], [-6.92, -8.866, -15.999], [-8.296, -6.517, -16.034], [-8.302, -11.177, -15.989], [-4.141, -4.148, -15.954], [-5.692, -6.486, -15.943], [-2.598, -6.443, -15.943], [-8.302, -1.767, -15.84], [-11.066, -11.18, -15.921], [-5.507, -11.188, -15.895], [-6.935, -4.249, -15.92], [-9.657, -4.258, -15.929], [-4.153, -8.857, -15.819], [-4.147, -6.417, -14.087], [-4.172, -0.746, -13.699], [-2.442, -3.012, -13.662], [-5.919, -2.995, -13.636], [-8.328, -7.484, -13.496], [-10.637, -9.098, -13.493], [-6.014, -9.139, -13.509], [-8.319, -1.546, -13.322], [-8.325, -5.978, -11.567], [-2.062, -4.524, -11.501], [-4.147, -5.824, -11.455], [-6.249, -4.552, -11.506], [-4.169, 0.061, -11.351], [-8.316, -0.122, -11.284], [-10.455, -10.544, -11.346], [-6.182, -10.554, -11.342], [-4.156, -7.255, -9.405], [-8.313, -7.241, -9.382], [-4.16, -1.382, -9.337], [-8.31, -1.451, -9.245], [-2.101, -2.996, -9.363], [-6.214, -3.005, -9.371], [-6.237, -8.84, -9.347], [-10.387, -8.844, -9.343], [-4.156, -5.921, -7.28], [-4.156, -0.0, -7.269], [-8.311, -5.933, -7.277], [-8.309, 0.007, -7.251], [-2.082, -4.57, -7.271], [-6.231, -4.57, -7.273], [-6.233, -10.467, -7.282], [-10.386, -10.468, -7.279], [-8.308, -7.283, -5.193], [-10.385, -8.88, -5.193], [-4.154, -7.283, -5.193], [-6.231, -8.88, -5.193], [-4.154, -1.363, -5.193], [-6.231, -2.96, -5.193], [-8.308, -1.363, -5.193], [-2.077, -2.96, -5.193], [-8.308, -5.92, -3.116], [-10.385, -10.478, -3.116], [-4.154, -5.92, -3.116], [-6.231, -10.478, -3.116], [-4.154, 0.0, -3.116], [-6.231, -4.557, -3.116], [-8.308, 0.0, -3.116], [-2.077, -4.557, -3.116], [-8.308, -7.283, -1.038], [-10.385, -8.88, -1.038], [-4.154, -7.283, -1.038], [-6.231, -8.88, -1.038], [-4.154, -1.363, -1.038], [-6.231, -2.96, -1.038], [-8.308, -1.363, -1.038], [-2.077, -2.96, -1.038], [-8.308, -5.92, 1.038], [-10.385, -10.478, 1.038], [-4.154, -5.92, 1.038], [-6.231, -10.478, 1.038], [-4.154, 0.0, 1.038], [-6.231, -4.557, 1.038], [-8.308, 0.0, 1.038], [-2.077, -4.557, 1.038], [-8.308, -7.283, 3.116], [-10.385, -8.88, 3.116], [-4.154, -7.283, 3.116], [-6.231, -8.88, 3.116], [-4.154, -1.363, 3.116], [-6.231, -2.96, 3.116], [-8.308, -1.363, 3.116], [-2.077, -2.96, 3.116], [-8.308, -5.92, 5.193], [-10.385, -10.478, 5.193], [-4.154, -5.92, 5.193], [-6.231, -10.478, 5.193], [-4.154, 0.0, 5.193], [-6.231, -4.557, 5.193], [-8.308, 0.0, 5.193], [-2.077, -4.557, 5.193], [-4.173, -1.358, 7.265], [-4.166, -7.377, 7.196], [-8.306, -7.309, 7.25], [-8.312, -1.331, 7.292], [-2.081, -2.925, 7.264], [-6.25, -2.94, 7.258], [-10.373, -8.927, 7.311], [-6.256, -8.936, 7.307], [-4.176, 0.166, 9.195], [-8.303, -5.84, 9.236], [-4.192, -6.046, 9.239], [-2.159, -4.64, 9.242], [-6.172, -4.586, 9.283], [-8.313, -0.135, 9.502], [-10.43, -10.464, 9.474], [-6.217, -10.506, 9.442], [-4.268, -7.501, 11.264], [-8.291, -1.618, 11.442], [-8.334, -6.697, 11.492], [-5.965, -3.161, 11.468], [-10.156, -8.826, 11.564], [-2.205, -3.519, 11.564], [-6.669, -8.966, 11.57], [-4.185, -0.523, 12.185], [-4.229, -7.74, 13.8], [-4.183, -3.023, 13.828], [-5.502, -10.198, 13.869], [-2.825, -5.368, 13.848], [-8.363, -5.407, 13.888], [-5.578, -5.403, 13.879], [-11.168, -10.143, 13.913], [-5.793, -0.461, 13.91], [-2.583, -0.727, 13.899], [-8.383, -10.082, 13.919], [-8.349, -0.666, 14.003], [-7.068, -3.077, 13.952], [-1.341, -3.01, 13.998], [-9.688, -7.694, 14.017], [-7.042, -7.72, 14.037], [-4.966, -4.193, 16.044], [-4.972, -8.913, 16.084], [-3.475, -6.577, 16.061], [-3.476, -1.842, 16.046], [-9.098, -11.27, 16.08], [-11.76, -11.294, 16.128], [-9.11, -6.516, 16.134], [-7.606, -4.22, 16.125], [-6.298, -11.287, 16.14], [-6.274, -1.823, 16.104], [-7.611, -8.941, 16.125], [-2.154, -4.204, 16.145], [-10.447, -8.924, 16.154], [-0.813, -1.808, 16.158], [-6.288, -6.553, 16.195], [-5.625, -3.074, 18.291], [-1.488, -0.702, 18.314], [-9.788, -10.174, 18.314], [-5.624, -7.825, 18.319], [-9.805, -5.436, 18.324], [-6.945, -0.586, 18.299], [-6.941, -10.056, 18.319], [-11.106, -7.671, 18.307], [-6.932, -5.307, 18.334], [-2.796, -2.948, 18.3], [-8.369, -3.014, 18.33], [-4.214, -0.643, 18.284], [-4.214, -10.115, 18.32], [-8.366, -7.743, 18.326], [-4.213, -5.375, 18.3], [-4.217, -3.011, 20.489], [-8.364, -0.642, 20.486], [-8.367, -10.115, 20.493], [-4.211, -7.749, 20.503], [-8.37, -5.374, 20.49], [-5.633, -0.598, 20.488], [-5.631, -10.064, 20.506], [-9.792, -7.698, 20.497], [-5.625, -5.327, 20.5], [-1.486, -2.959, 20.498], [-6.938, -3.058, 20.5], [-2.802, -0.697, 20.492], [-11.104, -10.168, 20.502], [-6.939, -7.797, 20.499], [-2.803, -5.427, 20.5], [-0.825, -1.822, 22.681], [-9.144, -11.297, 22.66], [-4.964, -8.934, 22.715], [-9.138, -6.565, 22.67], [-4.974, -4.189, 22.696], [-6.296, -1.82, 22.705], [-6.288, -11.312, 22.685], [-10.449, -8.922, 22.699], [-6.281, -6.566, 22.694], [-2.132, -4.198, 22.689], [-3.44, -1.844, 22.678], [-11.778, -11.302, 22.706], [-7.589, -8.928, 22.672], [-3.451, -6.572, 22.702], [-7.596, -4.2, 22.679]]}}], "notes_on_the_results": {"notes": ["at electron barriers under 0.17 eV the Fermi level is inside r²SCAN's own conduction band, whose electrons may hold the barrier up", "the search could add or remove atoms at the chemical potentials given, as if from a reservoir, and the interface energy includes what that gained; had the two crystals been their only source, with pure elements left over or the alloy's proportions shifted, the same cells would give 1.78 J/m², or less if those elements reacted in turn", "the calculated gap is 0.2 to 0.4 eV narrower than the measured one"]}, "run_times": ["structure search with the learned potential PET-MAD, 2 runs (198 to 209 atoms): 1,146 to 1,219 s each on 16 vCPUs (AMD EPYC).", "r²SCAN relaxation in our DFT code (198 atoms): 383 s on 16 vCPUs (Intel Xeon).", "r²SCAN single point in our DFT code (198 atoms): 448 s on 60 vCPUs (Intel Xeon).", "r²SCAN relaxation in our DFT code (209 atoms): 350 s on 60 vCPUs (Intel Xeon).", "r²SCAN single point in our DFT code (209 atoms): 183 s on 60 vCPUs (Intel Xeon)."]}